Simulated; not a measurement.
{"formula": "CaYCuS3", "space_group": "Cmcm", "property": "orbital make-up of the electronic states", "method": {"name": "r²SCAN, with Löwdin's projections of the states", "program": "our DFT code", "known_error": "In our tests on 61 crystals, our DFT code and VASP agreed within 0.05 eV on a centre and 1 point on a share nine times in ten, but another choice of orbitals often changes a share by 10 to 60% of itself, and typically moves a centre by 0.1 eV, or by 0.3 for an early metal's d and 0.7 for a metal's p."}, "notes": ["Our DFT code projects the states on free atoms' orbitals, made orthogonal by Löwdin's method, and our own script averages over energy, so counts and shares are approximate.", "A shell's centre is the mean energy of the middle 80% of its filled states, over all its element's atoms, and its marks are the means around their 10% and 90% points. Its count includes its share of the bonds, so a formally empty shell has one too.", "Energies are from the valence-band top, and states are counted down to −12 eV, or −17 for Y 4d and S 3p. A shell may have gaps between its marks, so its centre is a mean and needn't be a level. Weight in a distant band can pull a mark far out, and the centre too.", "The shares of the highest filled and the lowest empty state are means over any states that are degenerate with them. Those within 0.3 eV can differ, since a flatter band nearby can outweigh that state.", "The rest of the states lies in shells that aren't named, such as most elements' outer s, or in no orbital, as between the atoms. Most metals' empty p shells aren't projected on, so their neighbours' counts and shares take in part of that weight.", "The empty d shell of Ca is projected on for the shares, and not for the counts.", "The d shells of Ca and Y are wide enough to take in part of the neighbours' states, so their weight in the filled states can be too high.", "The remaining notes are on the crystal's structure and ground state.", "r²SCAN puts Cu's and Ag's filled d levels too high, so such a compound's gap is typically 0.6 to 1.1 eV too narrow, and can close."], "structure": {"cell": {"a": 3.844, "b": 12.569, "c": 10.254}, "sites": [["Ca", "4c", 0, 0.246, 0.25], ["Y", "4a", 0, 0, 0], ["Cu", "4c", 0, 0.5231, 0.25], ["S", "4c", 0, 0.9144, 0.25], ["S", "8f", 0, 0.3599, 0.5764]], "relaxed_in": "r²SCAN", "starting_structure": "a calculated one, made by putting other elements into a structure from the Materials Project or the Crystallography Open Database and relaxing it with the learned potential PET-OMat"}, "values": {"filled_shells": {"Y 4d": {"electrons_per_atom": 1.9, "centre_eV": null, "lower_mark_eV": null, "upper_mark_eV": -1.0}, "Cu 3d": {"electrons_per_atom": 9.7, "centre_eV": -1.97, "lower_mark_eV": -3.6, "upper_mark_eV": -0.6}, "S 3p": {"electrons_per_atom": 5.0, "centre_eV": -2.99, "lower_mark_eV": -4.6, "upper_mark_eV": -0.9}}, "shares_within_0.3_eV_of_the_valence_band_top_percent": {"S 3p": 53, "Cu 3d": 41, "Y 4d": 2, "Ca 3d": 2, "the rest": 2}, "shares_within_0.3_eV_of_the_conduction_band_bottom_percent": {"Y 4d": 58, "Ca 3d": 23, "S 3p": 8, "Cu 3d": 5, "the rest": 7}, "shares_of_the_highest_filled_state_percent": {"S 3p": 62, "Cu 3d": 34, "Ca 3d": 1, "the rest": 3}, "shares_of_the_lowest_empty_state_percent": {"Y 4d": 56, "Ca 3d": 23, "S 3p": 7, "Cu 3d": 7, "the rest": 7}}, "ground_state": {"method": "r²SCAN", "program": "our DFT code", "energy_above_hull_meV_per_atom": 0, "magnetic_order": "none"}, "notes_on_the_results": {"notes": ["Part of Y 4d lies far down, among the s bands, which pull its lower mark down to −12.2 eV, and can pull its centre too, which comes out at −3.98 eV, so neither is given as a value."]}, "run_times": {"this_property": ["Our DFT code, r²SCAN single point with density of states, 2 runs (12 atoms, 147 k-points, 1,350-point k-mesh for the density of states): 26 to 42 s each on 16 vCPUs (AMD EPYC).", "Of these, the runs added for the analysis of the shells (methods run: r²SCAN) used 6.9 vCPU-minutes.", "Of these, the runs added for the analysis of the band edges (methods run: r²SCAN) used 11 vCPU-minutes.", "A calculation may also rest on runs that weren't added for it."]}}